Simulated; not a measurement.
{"formula": "Y2Ru3Rh", "space_group": "R-3m", "property": "plasma frequency and Fermi velocity", "method": {"name": "r²SCAN", "program": "The DFT code and BoltzTraP2 26.3.1", "known_error": "In our tests on 28 metals, its plasma frequencies missed the measured ones by 13% in the median and were mostly too high, most of all in the magnets Fe and FeSn, at 1.7 and 2.6 times the measured."}, "notes": ["BoltzTraP2 interpolated the bands from 580 irreducible k-points. The sums over the Fermi surface are at 300 K, without spin–orbit coupling. The plasma frequency is Drude's, unscreened. All electrons are taken to have one mean free path λ, which isn't calculated. Correlations that make electrons heavier are left out."], "values": {"plasma_frequency_eV": 3.63, "rms_fermi_velocity_1e5_m_per_s": 3.28, "resistivity_times_mean_free_path_1e-16_ohm_m2": 14.1, "lowest_plasma_frequency_eV": 2.78, "highest_plasma_frequency_eV": 3.99, "resistivity_times_mean_free_path_along_best_axis_1e-16_ohm_m2": 12.1, "resistivity_times_mean_free_path_along_worst_axis_1e-16_ohm_m2": 21.5}, "structure": {"cell": {"a": 5.196, "c": 13.575}, "sites": [["Y", "6c", 0, 0, 0.3782], ["Ru", "9d", 0.5, 0, 0.5], ["Rh", "3a", 0, 0, 0]], "relaxed_in": "r²SCAN", "starting_structure": "a calculated one from the Alexandria database"}, "ground_state": {"method": "r²SCAN", "program": "dft", "energy_above_hull_meV_per_atom": 26, "magnetic_order": "none"}, "notes_on_the_results": {"notes": ["The plasma frequency is 3.99 eV in the ab plane and 2.78 along c, with a root mean square of 3.63. On their own k-mesh, these sums have 0.83 states per eV and atom at the Fermi level.", "The resistivity times λ is 12.1 × 10⁻¹⁶ Ω m² in the ab plane and 21.5 along c, with a harmonic mean of 14.1."]}, "run_times": {"this_property": ["r²SCAN single point with band energies, 4 runs (6 atoms, 432 k-points): from 10 s (bands at 85 k-points) to 25 s (bands at 320 k-points) on 4 vCPUs (AMD EPYC), summing to 70 s.", "r²SCAN single point with band energies (6 atoms, 432 k-points, bands at 580 k-points): 8 s on 16 vCPUs (AMD EPYC).", "BoltzTraP2, band interpolation and Boltzmann transport, 3 runs (6 atoms, 9 bands): from 4 s (85 irreducible k-points) to 7 s (580 irreducible k-points) on 4 vCPUs (Intel Xeon), summing to 16 s.", "Together these used 7.9 vCPU-minutes."]}}